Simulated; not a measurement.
{"material": "amorphous Al₀.₈P₀.₂O₁.₇ on Ge₇Sn", "family": "amorphous insulators on silicon, germanium and other cubic channels", "design": {"channel": "Ge7Sn", "host": "Al", "guest": "P", "share": 0.2, "nitrogen": 0}, "what": "one cell of amorphous Al₀.₈P₀.₂O₁.₇", "formula": "Al35O75P9", "method": "Quenched from the melt with the learned potential PET-MAD, which also gave the vibrations, and relaxed with its cell in r²SCAN (our DFT code). The gap with vibrations is from one snapshot, so its difference from the gap at rest is noisy. A gap is at Γ. It passes over one filled level for every 20 anions, and up to as many empty ones that are spread over fewer than ten atoms. Our DFT code is version 0.2.0, and VASP is version 6.6.1, in our patched build r10. PET-MAD gives forces in two ways, as the gradient of its energy and by a quicker direct prediction, which needn't agree with it. This cell was quenched with the gradient, and the glasses in the method's own check against measurements with the direct forces. The optical permittivity is from r²SCAN in VASP.", "check_against_measurements": {"summary": "This method failed its check, against internal photoemission from one group on 12 channels and photoemission from seven groups on silicon. Between channels, a change in the insulator's conduction edge over the channel's valence edge was 0.68 eV off (root mean square), where 0.5 was allowed and predicting no change gives 0.70. A change of insulator was 0.69 eV off for electrons, against 0.64, and 0.87 for holes, against 0.92. Without silica, both were about twice as far off as predicting no change. Against internal photoemission, the conduction edges of insulators other than silica lay 0.5 eV too low on silicon, on average, and 0.5 eV too high on germanium. Barriers for holes were 0.7 eV too high on average, and Al₂O₃'s and HfO₂'s on silicon 0.9 to 2.3 eV too high. Nine of the alloy channels weren't compared, SiGe among them. The channel's gap, which the barrier for electrons subtracts, is unchecked, as are the density, the permittivity and the bonds.", "properties": {}}, "caveats": ["By our own rule, a cell is partly crystallised if its cations' strongest Bragg peak is over half a perfect crystal's. Glassy ones have 0.15 to 0.4 of it, and some lie between.", "The hybrid's gaps of these glasses can miss those of real films by about 2 eV either way. Silica's is 9.9 eV against a measured 8.9 (Afanas'ev and Stesmans, 2000)."], "quench_ps": 13.8, "partly_crystallised": false, "density_g_cm3": 2.51, "optical_permittivity_zz": 2.331, "gap_ev": {"r2scan": 4.775, "hse06": 5.865, "dielectric_dependent_pbe0": 8.445, "dielectric_dependent_pbe0_with_vibrations": 8.052}, "cations": {"Al": {"anions_around": 4.2, "median_bond_angstrom": 1.777}, "P": {"anions_around": 4.0, "median_bond_angstrom": 1.532}}, "largest_force_left_ev_angstrom": 0.03, "structure_from_learned_potential": {"lattice_angstrom": [[11.748, 0.0, 0.0], [0.0, 11.748, 0.0], [0.0, 0.0, 11.748]], "sites_fractional": [["O", 0.8076, 0.1091, 0.2184], ["Al", 0.8136, 0.7303, 0.9818], ["P", 0.0322, 0.9411, 0.6974], ["Al", 0.6017, 0.5597, 0.0253], ["P", 0.2515, 0.5996, 0.7861], ["O", 0.8527, 0.4759, 0.4515], ["O", 0.0428, 0.4705, 0.0194], ["O", 0.4411, 0.2695, 0.7712], ["O", 0.6783, 0.2484, 0.8649], ["Al", 0.0948, 0.1491, 0.8906], ["O", 0.7766, 0.7142, 0.7308], ["Al", 0.9645, 0.3436, 0.9991], ["O", 0.6301, 0.4392, 0.9405], ["O", 0.0226, 0.469, 0.2458], ["Al", 0.8005, 0.7574, 0.2467], ["Al", 0.1688, 0.8261, 0.3463], ["O", 0.2427, 0.5377, 0.2628], ["Al", 0.1031, 0.3768, 0.4906], ["O", 0.6455, 0.2455, 0.6406], ["Al", 0.8001, 0.9786, 0.2719], ["O", 0.3063, 0.8751, 0.3106], ["O", 0.9462, 0.2799, 0.134], ["O", 0.2199, 0.5975, 0.6598], ["O", 0.1714, 0.1596, 0.014], ["O", 0.4316, 0.1037, 0.3571], ["O", 0.3037, 0.9845, 0.5227], ["Al", 0.8416, 0.3385, 0.4021], ["O", 0.9924, 0.3188, 0.396], ["P", 0.7671, 0.2167, 0.6116], ["O", 0.1774, 0.7615, 0.4842], ["O", 0.7783, 0.2384, 0.4844], ["O", 0.0755, 0.5287, 0.4744], ["Al", 0.3434, 0.2073, 0.8574], ["O", 0.4621, 0.8861, 0.8338], ["O", 0.567, 0.0614, 0.776], ["O", 0.918, 0.6636, 0.8935], ["O", 0.7512, 0.9469, 0.418], ["O", 0.7063, 0.8836, 0.1945], ["Al", 0.5762, 0.6094, 0.2841], ["P", 0.0671, 0.0797, 0.3983], ["O", 0.1459, 0.6328, 0.8568], ["O", 0.8306, 0.378, 0.9444], ["P", 0.481, 0.1543, 0.2476], ["Al", 0.0483, 0.2974, 0.2526], ["Al", 0.9967, 0.8071, 0.1602], ["O", 0.838, 0.8824, 0.9521], ["Al", 0.139, 0.1716, 0.6475], ["Al", 0.3679, 0.5542, 0.1674], ["P", 0.6742, 0.7081, 0.6504], ["O", 0.6955, 0.2817, 0.0724], ["O", 0.793, 0.0895, 0.6274], ["O", 0.0812, 0.3153, 0.6325], ["O", 0.9653, 0.4949, 0.775], ["Al", 0.2603, 0.8574, 0.578], ["O", 0.2326, 0.35, 0.4293], ["O", 0.9767, 0.0554, 0.9337], ["Al", 0.9742, 0.3496, 0.7391], ["Al", 0.4291, 0.8119, 0.2565], ["O", 0.1484, 0.8929, 0.6752], ["O", 0.592, 0.984, 0.9709], ["O", 0.0161, 0.2792, 0.8696], ["O", 0.8774, 0.717, 0.1194], ["Al", 0.8494, 0.0003, 0.5224], ["Al", 0.0266, 0.5607, 0.9026], ["O", 0.5564, 0.2545, 0.2807], ["Al", 0.6051, 0.3953, 0.2654], ["Al", 0.572, 0.2107, 0.7639], ["O", 0.4047, 0.0779, 0.9124], ["O", 0.3781, 0.1916, 0.1759], ["O", 0.0401, 0.0721, 0.7172], ["O", 0.9384, 0.0716, 0.4257], ["O", 0.1888, 0.3345, 0.1881], ["O", 0.3795, 0.7895, 0.6189], ["P", 0.5057, 0.0011, 0.8744], ["O", 0.6233, 0.5028, 0.3789], ["Al", 0.3839, 0.9729, 0.4052], ["Al", 0.3456, 0.4607, 0.9594], ["O", 0.2103, 0.1743, 0.7833], ["O", 0.628, 0.5235, 0.171], ["O", 0.1255, 0.1325, 0.504], ["O", 0.569, 0.6904, 0.7223], ["O", 0.291, 0.48, 0.8219], ["Al", 0.9073, 0.6419, 0.7398], ["O", 0.4526, 0.5438, 0.0308], ["Al", 0.7467, 0.5804, 0.43], ["Al", 0.442, 0.7687, 0.7457], ["O", 0.8514, 0.2898, 0.6798], ["Al", 0.1408, 0.4918, 0.1525], ["O", 0.9957, 0.8845, 0.8136], ["Al", 0.9674, 0.5411, 0.3657], ["O", 0.5045, 0.8779, 0.3795], ["O", 0.6617, 0.817, 0.577], ["O", 0.9069, 0.8735, 0.2627], ["O", 0.1059, 0.7509, 0.2374], ["Al", 0.6383, 0.8458, 0.4319], ["O", 0.6694, 0.7181, 0.3432], ["O", 0.3457, 0.6813, 0.8194], ["Al", 0.266, 0.2382, 0.091], ["O", 0.6796, 0.6774, 0.991], ["O", 0.1079, 0.9599, 0.3766], ["O", 0.333, 0.3108, 0.9751], ["O", 0.6989, 0.6105, 0.5677], ["P", 0.7065, 0.3362, 0.9538], ["O", 0.4416, 0.6622, 0.254], ["O", 0.4308, 0.4326, 0.2492], ["Al", 0.1148, 0.6464, 0.5629], ["O", 0.7611, 0.3449, 0.2767], ["O", 0.2544, 0.5247, 0.06], ["Al", 0.7995, 0.243, 0.173], ["O", 0.8631, 0.6502, 0.3439], ["O", 0.5551, 0.0685, 0.1865], ["O", 0.035, 0.8734, 0.0284], ["Al", 0.2935, 0.4042, 0.3101], ["O", 0.086, 0.1519, 0.2918], ["P", 0.9581, 0.9281, 0.9384], ["Al", 0.5872, 0.9405, 0.1135], ["O", 0.4765, 0.8494, 0.128], ["O", 0.9429, 0.9171, 0.6075], ["O", 0.9932, 0.6839, 0.6331]]}, "structure_after_r2scan": {"lattice_angstrom": [[11.717, -0.101, -0.24], [-0.101, 11.777, -0.139], [-0.24, -0.139, 11.624]], "sites_fractional": [["O", 0.8077, 0.1087, 0.218], ["Al", 0.8113, 0.7279, 0.9743], ["P", 0.0365, 0.9431, 0.7017], ["Al", 0.5997, 0.5545, 0.0233], ["P", 0.2531, 0.5937, 0.7889], ["O", 0.8558, 0.4757, 0.4494], ["O", 0.0408, 0.4713, 0.0202], ["O", 0.4421, 0.2633, 0.7689], ["O", 0.6816, 0.2485, 0.8501], ["Al", 0.0863, 0.1513, 0.8861], ["O", 0.782, 0.7238, 0.7395], ["Al", 0.9592, 0.3447, 0.9976], ["O", 0.6193, 0.43, 0.9394], ["O", 0.0242, 0.4659, 0.2457], ["Al", 0.8001, 0.7575, 0.246], ["Al", 0.1691, 0.8259, 0.3471], ["O", 0.2457, 0.5408, 0.2653], ["Al", 0.1035, 0.3817, 0.4921], ["O", 0.6379, 0.2301, 0.6263], ["Al", 0.8019, 0.9797, 0.2725], ["O", 0.3077, 0.8716, 0.3138], ["O", 0.9433, 0.2776, 0.1303], ["O", 0.2166, 0.5938, 0.6616], ["O", 0.1619, 0.1607, 0.0149], ["O", 0.4337, 0.1029, 0.3628], ["O", 0.3145, 0.9841, 0.5304], ["Al", 0.8416, 0.3373, 0.3989], ["O", 0.9917, 0.3175, 0.3948], ["P", 0.7629, 0.2175, 0.6035], ["O", 0.1729, 0.766, 0.487], ["O", 0.7739, 0.2366, 0.4753], ["O", 0.0754, 0.5314, 0.4744], ["Al", 0.3472, 0.2057, 0.8576], ["O", 0.4617, 0.8806, 0.837], ["O", 0.563, 0.0544, 0.7729], ["O", 0.9251, 0.6662, 0.8965], ["O", 0.7544, 0.9496, 0.4184], ["O", 0.7042, 0.8819, 0.194], ["Al", 0.5773, 0.6087, 0.2857], ["P", 0.0725, 0.0806, 0.3979], ["O", 0.153, 0.6319, 0.8618], ["O", 0.8244, 0.3844, 0.9465], ["P", 0.4793, 0.1521, 0.2526], ["Al", 0.0488, 0.2961, 0.252], ["Al", 0.9932, 0.8109, 0.1607], ["O", 0.8342, 0.8795, 0.943], ["Al", 0.1381, 0.1788, 0.6508], ["Al", 0.3679, 0.5525, 0.1683], ["P", 0.6802, 0.7128, 0.6526], ["O", 0.6925, 0.271, 0.0617], ["O", 0.8026, 0.096, 0.6257], ["O", 0.076, 0.3181, 0.6319], ["O", 0.9651, 0.4989, 0.773], ["Al", 0.2625, 0.861, 0.5833], ["O", 0.2324, 0.3567, 0.433], ["O", 0.965, 0.0593, 0.9312], ["Al", 0.9693, 0.3542, 0.7353], ["Al", 0.4285, 0.8124, 0.2549], ["O", 0.1535, 0.9, 0.6809], ["O", 0.5925, 0.9887, 0.9743], ["O", 0.0078, 0.2812, 0.8658], ["O", 0.8725, 0.7205, 0.1169], ["Al", 0.8568, 0.0046, 0.5223], ["Al", 0.0307, 0.5628, 0.9047], ["O", 0.5535, 0.2561, 0.2852], ["Al", 0.6039, 0.3954, 0.2663], ["Al", 0.5696, 0.2022, 0.7532], ["O", 0.4035, 0.0743, 0.9085], ["O", 0.374, 0.1833, 0.178], ["O", 0.0423, 0.0752, 0.7238], ["O", 0.9442, 0.0713, 0.4246], ["O", 0.1896, 0.3345, 0.1907], ["O", 0.3738, 0.7812, 0.6225], ["P", 0.5046, 0.999, 0.8739], ["O", 0.6264, 0.5044, 0.3809], ["Al", 0.389, 0.9718, 0.4109], ["Al", 0.3434, 0.4538, 0.9607], ["O", 0.2093, 0.1832, 0.7874], ["O", 0.6283, 0.523, 0.1716], ["O", 0.1336, 0.1325, 0.5081], ["O", 0.5736, 0.6904, 0.7176], ["O", 0.2842, 0.4716, 0.8216], ["Al", 0.9106, 0.6463, 0.7405], ["O", 0.4506, 0.5413, 0.032], ["Al", 0.7533, 0.5822, 0.4318], ["Al", 0.445, 0.7605, 0.7479], ["O", 0.8401, 0.3031, 0.6728], ["Al", 0.1403, 0.4909, 0.1542], ["O", 0.0014, 0.8869, 0.8167], ["Al", 0.9671, 0.5406, 0.3618], ["O", 0.5083, 0.8796, 0.3809], ["O", 0.6664, 0.8197, 0.5792], ["O", 0.9072, 0.8745, 0.2667], ["O", 0.1028, 0.7494, 0.2351], ["Al", 0.6433, 0.848, 0.4327], ["O", 0.6727, 0.7197, 0.3457], ["O", 0.3564, 0.6684, 0.8225], ["Al", 0.2633, 0.2368, 0.093], ["O", 0.6785, 0.6684, 0.9818], ["O", 0.114, 0.9624, 0.3734], ["O", 0.3359, 0.3053, 0.9791], ["O", 0.7116, 0.6151, 0.5711], ["P", 0.7025, 0.3332, 0.9478], ["O", 0.4447, 0.6639, 0.2529], ["O", 0.4308, 0.4339, 0.252], ["Al", 0.1135, 0.6508, 0.5648], ["O", 0.759, 0.3445, 0.2704], ["O", 0.253, 0.5163, 0.0605], ["Al", 0.797, 0.2397, 0.1675], ["O", 0.8642, 0.649, 0.3412], ["O", 0.5536, 0.0672, 0.1926], ["O", 0.0295, 0.8843, 0.0347], ["Al", 0.2943, 0.4085, 0.3149], ["O", 0.0892, 0.1534, 0.2932], ["P", 0.953, 0.932, 0.9384], ["Al", 0.5833, 0.9405, 0.1153], ["O", 0.4697, 0.8511, 0.1255], ["O", 0.9465, 0.9182, 0.6069], ["O", 0.9938, 0.6881, 0.6344]]}, "run_times": ["r²SCAN and HSE06 on the channel's crystal in our DFT code (8 atoms): 55 s on 16 vCPUs (Intel Xeon).", "melt and quench of the insulator on the channel with PET-MAD, 10 runs (255 atoms): 953 to 1,675 s each on 16 vCPUs (AMD EPYC).", "r²SCAN relaxation of the stack in our DFT code, 10 runs (255 atoms): 288 to 843 s each on 16 vCPUs (AMD EPYC, Intel Xeon).", "melt, quench and vibrations of the glass with PET-MAD, on its energy's gradient, 6 runs (119 atoms): 1,978 to 2,913 s each on 4 vCPUs (Intel Xeon).", "r²SCAN relaxation of the glass in our DFT code, 6 runs (119 atoms): 115 to 256 s each on 16 vCPUs (AMD EPYC).", "levels of the glass in our DFT code, once with HSE06 and twice with dielectric-dependent PBE0, 6 runs (119 atoms): 164 to 231 s each on 16 vCPUs (AMD EPYC)."]}